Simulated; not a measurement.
{"formula": "Y2PtCuGa4", "space_group": "Amm2", "property": "Bader charges", "method": {"name": "r²SCAN, with Bader's analysis of the density", "program": "our DFT code", "known_error": "In our tests on over 100 crystals, our DFT code's and VASP's mean charges of an element differed by 0.01 e in the median, and by about 0.3 e at most, in perchlorates, where our DFT code's match a calculation with all the electrons."}, "notes": ["Sites are numbered by element in the order of the structure's list, and are given only where an element's atoms differ by 0.05 e or more.", "A Bader charge is not an oxidation state: in a salt it's usually smaller, and in an alloy it also counts how the atoms share the space.", "Our own script averages the atoms' charges, and gives any maximum of the density on a bond between two like atoms of a non-metal or metalloid to those atoms.", "Electrons between the atoms, as in an electride, count as an atom's unless the density has a maximum there.", "The values leave out spin–orbit coupling."], "values": {"mean_charges_e": {"Y": 1.66, "Pt": -1.66, "Cu": -0.69, "Ga": -0.24}, "charges_of_unlike_sites_e": {"Y1": 1.69, "Y2": 1.63, "Ga1": -0.13, "Ga2": -0.35}, "mean_basin_volumes_Å3": {"Y": 15.2, "Pt": 24.4, "Cu": 16.9, "Ga": 17.9}}, "structure": {"cell": {"a": 6.565, "b": 4.321, "c": 10.099}, "sites": [["Y", "2a", 0, 0, 0], ["Y", "2b", 0.5, 0, 0.1701], ["Pt", "2a", 0, 0, 0.2883], ["Cu", "2b", 0.5, 0, 0.8815], ["Ga", "4c", 0.2005, 0, 0.7161], ["Ga", "4c", 0.3074, 0, 0.4565]], "relaxed_in": "r²SCAN", "starting_structure": "a calculated one from the Open Quantum Materials Database"}, "ground_state": {"method": "r²SCAN", "program": "our DFT code", "energy_above_hull_meV_per_atom": 17, "magnetic_order": "none"}, "run_times": {"this_property": ["Our DFT code, r²SCAN single point with Bader charges (8 atoms, 600 k-points): 49 s on 4 vCPUs (AMD EPYC)."]}}